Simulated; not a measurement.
{"formula": "NaTaS3", "space_group": "C2/c", "property": "electric field gradients and quadrupole couplings", "method": {"name": "r²SCAN", "program": "dft", "known_error": "In our tests on 74 crystals, 83 quadrupole couplings of various elements lay typically 10% from the measured ones, and within 25% four times in five, though small ones can be far off."}, "notes": ["The gradients are for atoms at rest. Vzz is the tensor's principal value of largest size. A coupling is the size of eQVzz/h, for the isotope's tabulated quadrupole moment Q (Stone, IAEA, INDC(NDS)-0833, 2021). A site's number counts its element's sites in the structure's order.", "Spin–orbit coupling is left out, which can move the gradients at and beside Ta. In our tests it moved some heavy elements' by next to nothing, and Bi's in Bi₂Se₃ by over half.", "The remaining notes are on the crystal's structure and ground state.", "The gap in r²SCAN is typically 20 to 30% too narrow, by our tests."], "caution": "Some of these results are doubtful; see the notes after them.", "values": {"sites": {"Na1": {"Vzz_1e21_V_per_m2": 0.57, "asymmetry": 0.62, "Vzz_axis": "at 81° to its shortest bond (to S)", "isotope": "23Na", "quadrupole_coupling_size_MHz": 1.43, "highest_NQR_line_MHz": 0.76}, "Na2": {"Vzz_1e21_V_per_m2": -0.89, "asymmetry": 0.17, "Vzz_axis": "towards a neighbouring S", "isotope": "23Na", "quadrupole_coupling_size_MHz": 2.24, "highest_NQR_line_MHz": 1.12}, "Ta": {"Vzz_1e21_V_per_m2": 9.81, "asymmetry": 0.88, "isotope": "181Ta", "quadrupole_coupling_size_MHz": 752, "highest_NQR_line_MHz": 148}, "S1": {"Vzz_1e21_V_per_m2": 2.78, "asymmetry": 0.18, "isotope": "33S", "quadrupole_coupling_size_MHz": 4.67, "highest_NQR_line_MHz": 2.35}, "S2": {"Vzz_1e21_V_per_m2": -2.31, "asymmetry": 0.94, "isotope": "33S", "quadrupole_coupling_size_MHz": 3.88, "highest_NQR_line_MHz": 2.2}, "S3": {"Vzz_1e21_V_per_m2": 2.67, "asymmetry": 0.71, "isotope": "33S", "quadrupole_coupling_size_MHz": 4.48, "highest_NQR_line_MHz": 2.42}}}, "structure": {"cell": {"a": 13.45, "b": 10.802, "c": 6.343, "beta": 99}, "sites": [["Na", "4e", 0, 0.1126, 0.25], ["Na", "4e", 0, 0.7255, 0.25], ["Ta", "8f", 0.2446, 0.0787, 0.0294], ["S", "8f", 0.1372, 0.0712, 0.6468], ["S", "8f", 0.1476, 0.2552, 0.1041], ["S", "8f", 0.1481, 0.4351, 0.6442]], "relaxed_in": "r²SCAN", "starting_structure": "a calculated one from the Alexandria database"}, "ground_state": {"method": "r²SCAN", "program": "dft", "energy_above_hull_meV_per_atom": 21, "magnetic_order": "none"}, "notes_on_the_results": {"notes": ["Where the asymmetry is near 1, Vzz's sign and axis say little.", "The remaining notes are on the crystal's structure and ground state.", "The crystal lies 21 meV per atom above another structure of this formula, one from our own calculations in space group R-3."]}, "run_times": {"this_property": ["r²SCAN single point with electric field gradients (20 atoms, 90 k-points): 11 s on 16 vCPUs (Intel Xeon)."]}}